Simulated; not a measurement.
{"formula": "HoNiSb", "space_group": "F-43m", "property": "relaxed structure and formation energy", "method": {"name": "r²SCAN", "program": "our DFT code", "known_error": "On compounds of trivalent lanthanides with 4f in the core in our tests, it missed measured volumes by 1.5% and five formation enthalpies by 0.1 eV per atom on average. Its competing phases and elements may have used one too. Put on one zero, their energies agreed within 0.13 meV per atom in nine of ten, but about one magnetic run in fifty ended in another state."}, "notes": ["A learned potential took the relaxation's first steps, and DFT finished it. No distortion of lower symmetry was looked for, except any that an order of spins or orbitals brings, so the crystal may be unstable against one.", "The values with spin–orbit coupling rest on a further run, with no atom moved. All the others leave it out.", "The hull is built from a list of measured and predicted phases of these elements, in the same method. Most of those were relaxed by a learned potential and then loosely by DFT, which in a few left the potential's cell as it was.", "Ho is calculated as trivalent, with its 4f electrons held in the core, so their moment and levels are left out. Its PAW file is pslibrary's, regenerated with an added f projector that was set by agreement with VASP.", "Its values with spin–orbit coupling are our DFT code's without it, plus the changes that VASP finds in r²SCAN, since our DFT code can't add it with our PAW files that hold 4f electrons in the core."], "caution": "Some of these results are doubtful; see the notes after them.", "values": {"formation_energy_eV_per_atom": -1.012, "energy_above_hull_meV_per_atom": 0, "band_gap_eV": 0.4, "gap_is_direct": false, "least_direct_gap_eV": 1.32, "density_g_per_cm3": 9.23, "volume_Å3_per_atom": 20.71, "magnetic_order_without_4f_moments": "none", "formation_energy_with_spin_orbit_eV_per_atom": -1.008, "band_gap_with_spin_orbit_eV": 0.38, "least_direct_gap_with_spin_orbit_eV": 1.24, "dimensions_of_bonding": 3, "is_polar": false, "nearest_neighbours_Å": {"Ho–Ni": 2.72, "Ni–Sb": 2.72}, "neighbours": {"Ho": "4 Ni at 2.72 Å and 6 Sb at 3.14 Å", "Ni": "4 Ho at 2.72 Å and 4 Sb at 2.72 Å", "Sb": "4 Ni at 2.72 Å and 6 Ho at 3.14 Å"}, "lowest_mixture_of_other_formulas": [{"formula": "HoSb", "space_group": "Fm-3m", "share_of_atoms": 0.667, "formation_energy_eV_per_atom": -1.355, "structure_is_from": "the Materials Project"}, {"formula": "Ni", "share_of_atoms": 0.333}], "energy_above_that_mixture_meV_per_atom": -109}, "measured": ["Measured at an unlisted temperature: a = 6.290 Å (Proc. Rare Earth Res. Conf., 11th 2, 642, 1974; COD 1537832). The relaxed volume is 0.1% smaller.", "The measured effective moment of the f ion is 10.7 μB, from the magnetic susceptibility (quoted by Baidak and Lukoyanov, Materials, 2022).", "Measured: band gap 0.15 eV (thermal activation gap).", "Measured: volume 20.74 Å³/atom (diffraction).", "Measured: volume 20.46 Å³/atom (diffraction)."], "structure": {"cell": {"a": 6.288}, "sites": [["Ho", "4a", 0, 0, 0], ["Ni", "4c", 0.25, 0.25, 0.25], ["Sb", "4b", 0.5, 0.5, 0.5]], "relaxed_in": "r²SCAN", "before_relaxation": {"source": "a measured one from the Crystallography Open Database", "space_group": "F-43m", "cell": {"a": 6.29}, "sites": [["Ho", "4a", 0, 0, 0], ["Ni", "4c", 0.25, 0.25, 0.25], ["Sb", "4b", 0.5, 0.5, 0.5]]}}, "notes_on_the_results": {"notes": ["With a gap as narrow as this crystal's, r²SCAN can put the wrong valley lowest, as it does in Ge.", "The formation energy is relative to hcp Ho (with weak ferromagnetic 5d moments in r²SCAN; another order or stacking of that metal may lie slightly lower), ferromagnetic fcc Ni and rhombohedral Sb.", "Learned potentials relaxed some other structures of this formula and put them higher, and DFT didn't calculate them. The nearest is in space group P6_3/mmc, and is estimated to lie about 60 meV per atom higher.", "The relaxed crystal is itself among the listed phases, one from the Materials Project, and the Materials Project or the COD lists a sample in its space group.", "Formation energies here have false steps from one lanthanide to the next. The energy above the hull mostly cancels these steps. These calculations overstate the lanthanides' contraction. In our r²SCAN tests against measured cells, insulators' volumes were typically 2% too large with Pr or Nd and 1 to 2% too small with Dy to Tm, against 0.5% too large with Y, La or Lu.", "No moments survive from a start with parallel spins.", "The band gap is indirect, from Γ to X. The least direct gap lies at a point near k = (0.17, 0.06, 0). Here k is in the reciprocal axes of the conventional cell.", "In VASP's r²SCAN, the gap with spin–orbit coupling is 0.39 eV, against 0.40 eV without it.", "Without spin–orbit coupling, a narrow gap in r²SCAN of a compound of Sb, Te, Hg or Tl can be too wide as well as too narrow."]}, "run_times": {"relaxation_and_ground_state": ["The learned potential PET-OMat, first guess at the structure, which DFT may not use (3 atoms): 7 s on 4 vCPUs (Intel Xeon).", "Our DFT code, r²SCAN single point, 3 runs (3 atoms): from 7 s (864 k-points) to 8 s (5×5×5 k-mesh, spin-polarised) on 4 vCPUs (AMD EPYC), summing to 22 s.", "Our DFT code, r²SCAN relaxation (3 atoms, 7×7×7 k-mesh, 4 steps): 7 s on 4 vCPUs (AMD EPYC).", "Our DFT code, r²SCAN single point with band energies, 3 runs (3 atoms, 7×7×7 k-mesh): from 5 s (bands at 11 k-points) to 8 s (bands at 73 k-points) on 4 vCPUs (AMD EPYC), summing to 19 s."]}}